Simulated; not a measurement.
{"material": "amorphous Ba₀.₆Si₀.₄O₁.₄ on Ge₇Sn", "family": "amorphous insulators on silicon, germanium and other cubic channels", "design": {"channel": "Ge7Sn", "host": "Ba", "guest": "Si", "share": 0.4, "nitrogen": 0}, "what": "one periodic stack of amorphous Ba₀.₆Si₀.₄O₁.₄ and Ge₇Sn(001), with two interfaces", "formula": "Ba33Sn12Ge76O93Si22", "method": "A stack is periodic, with two abrupt interfaces on Ge₇Sn(001), and has no native oxide, interlayer, hydrogen or fixed charge. The insulator has just enough extra anions to take the electrons of the faces' cut bonds. The channel is an unstrained, ordered cell of eight atoms, and not a random alloy. The insulator was melted and quenched between the faces by the learned potential PET-MAD, with every mass set to 25 u, under restraints that keep the channel whole, its back bonds free of anions, the anions apart and the film unpolarised. Then r²SCAN relaxed it for up to about eight steps at one k-point, with the channel's inner planes held, and lined up the two sides by the potentials at their atoms. The insulator's edges are medians over 6 cells of the glass alone, which PET-MAD quenched and r²SCAN relaxed. They are from PBE0 with 1/ε∞ of exact exchange, in one snapshot of PET-MAD's zero-point and 300 K vibrations. The channel's edges are HSE06's at r²SCAN's lattice, with the valence edge raised as spin–orbit coupling raises r²SCAN's. The code is our DFT code, but for the channel's lattice and spin–orbit shift and the glass's ε∞, which are VASP's.", "check_against_measurements": {"summary": "This method failed its check, against internal photoemission from one group on 12 channels and photoemission from seven groups on silicon. Between channels, a change in the insulator's conduction edge over the channel's valence edge was 0.68 eV off (root mean square), where 0.5 was allowed and predicting no change gives 0.70. A change of insulator was 0.69 eV off for electrons, against 0.64, and 0.87 for holes, against 0.92. Without silica, both were about twice as far off as predicting no change. Against internal photoemission, the conduction edges of insulators other than silica lay 0.5 eV too low on silicon, on average, and 0.5 eV too high on germanium. Barriers for holes were 0.7 eV too high on average, and Al₂O₃'s and HfO₂'s on silicon 0.9 to 2.3 eV too high. Nine of the alloy channels weren't compared, SiGe among them. The channel's gap, which the barrier for electrons subtracts, is unchecked, as are the density, the permittivity and the bonds.", "properties": {}}, "caveats": ["The potential feels no long-range field, and it sets where the ions near the interface end up, and so the interface's dipole. Melting eight pairs again in r²SCAN moved their mean barriers by up to 0.7 eV, and the standard errors leave that out.", "A stack has a gap if r²SCAN gives it over 0.3 eV at its one k-point. The others are averaged in, and the mean is unsound if they are the majority.", "By our own rule, a cell is partly crystallised if its cations' strongest Bragg peak is over half a perfect crystal's. Glassy ones have 0.15 to 0.4 of it, and some lie between.", "The hybrid's gaps of these glasses can miss those of real films by about 2 eV either way. Silica's is 9.9 eV against a measured 8.9 (Afanas'ev and Stesmans, 2000)."], "caution": "Some of these results are doubtful; see the notes after them.", "this_stack": {"electron_barrier_ev": 3.32, "hole_barrier_ev": 2.939, "r2scan_gap_at_one_k_point_ev": 0.592}, "mean_of_all_stacks": {"electron_barrier_ev": 3.412, "hole_barrier_ev": 2.848, "percent_with_a_gap": 70.0}, "partly_crystallised": false, "strongest_bragg_peak_of_the_cations": 0.164, "mean_atom_of_the_channel_faces": {"bonds_to_insulator_anions": 2.0, "bonds_to_insulator_cations": 0.0, "bonds_along_the_face": 0.0, "share_with_under_four_bonds": 0.062}, "largest_force_left_ev_angstrom": 0.2, "quench_ps": 13.8, "structure_from_learned_potential": {"lattice_angstrom": [[11.592, 0.0, 0.0], [0.0, 11.592, 0.0], [0.0, 0.0, 36.695]], "sites_fractional": [["Ge", 0.0094, 0.9574, 0.396], ["Ge", 0.2719, 0.2887, 0.4021], ["Ge", 0.0378, 0.5218, 0.3988], ["Ge", 0.2309, 0.7532, 0.4106], ["Ge", 0.4915, 0.9835, 0.399], ["Ge", 0.7497, 0.2569, 0.393], ["Ge", 0.4884, 0.4867, 0.3895], ["Ge", 0.7661, 0.7852, 0.3979], ["Ge", 0.1371, 0.3841, 0.3568], ["Sn", 0.3504, 0.1172, 0.36], ["Ge", 0.1325, 0.8478, 0.3537], ["Sn", 0.3638, 0.6485, 0.359], ["Ge", 0.6146, 0.3638, 0.3521], ["Sn", 0.8916, 0.1164, 0.3592], ["Ge", 0.6324, 0.8881, 0.3552], ["Sn", 0.8664, 0.615, 0.3618], ["Ge", 0.0085, 0.2581, 0.3182], ["Ge", 0.237, 0.9872, 0.3155], ["Ge", 0.9931, 0.7418, 0.3165], ["Ge", 0.2534, 0.5051, 0.3159], ["Ge", 0.4918, 0.2382, 0.3162], ["Ge", 0.7544, 0.0049, 0.3153], ["Ge", 0.5082, 0.7586, 0.3172], ["Ge", 0.7423, 0.4914, 0.3167], ["Ge", 0.125, 0.125, 0.2777], ["Ge", 0.375, 0.375, 0.2777], ["Ge", 0.125, 0.625, 0.2777], ["Ge", 0.375, 0.875, 0.2777], ["Ge", 0.625, 0.125, 0.2777], ["Ge", 0.875, 0.375, 0.2777], ["Ge", 0.625, 0.625, 0.2777], ["Ge", 0.875, 0.875, 0.2777], ["Ge", 0.0041, 0.9959, 0.2395], ["Ge", 0.2459, 0.2541, 0.2395], ["Ge", 0.0041, 0.4959, 0.2395], ["Ge", 0.2459, 0.7541, 0.2395], ["Ge", 0.5041, 0.9959, 0.2395], ["Ge", 0.7459, 0.2541, 0.2395], ["Ge", 0.5041, 0.4959, 0.2395], ["Ge", 0.7459, 0.7541, 0.2395], ["Ge", 0.125, 0.375, 0.1987], ["Sn", 0.375, 0.125, 0.1987], ["Ge", 0.125, 0.875, 0.1987], ["Sn", 0.375, 0.625, 0.1987], ["Ge", 0.625, 0.375, 0.1987], ["Sn", 0.875, 0.125, 0.1987], ["Ge", 0.625, 0.875, 0.1987], ["Sn", 0.875, 0.625, 0.1987], ["Ge", 0.0041, 0.2541, 0.158], ["Ge", 0.2459, 0.9959, 0.158], ["Ge", 0.0041, 0.7541, 0.158], ["Ge", 0.2459, 0.4959, 0.158], ["Ge", 0.5041, 0.2541, 0.158], ["Ge", 0.7459, 0.9959, 0.158], ["Ge", 0.5041, 0.7541, 0.158], ["Ge", 0.7459, 0.4959, 0.158], ["Ge", 0.125, 0.125, 0.1198], ["Ge", 0.375, 0.375, 0.1198], ["Ge", 0.125, 0.625, 0.1198], ["Ge", 0.375, 0.875, 0.1198], ["Ge", 0.625, 0.125, 0.1198], ["Ge", 0.875, 0.375, 0.1198], ["Ge", 0.625, 0.625, 0.1198], ["Ge", 0.875, 0.875, 0.1198], ["Ge", 0.9981, 0.9975, 0.0781], ["Ge", 0.2566, 0.2455, 0.0805], ["Ge", 0.0049, 0.4922, 0.0792], ["Ge", 0.2485, 0.7511, 0.0816], ["Ge", 0.5058, 0.9967, 0.0792], ["Ge", 0.7485, 0.2548, 0.0781], ["Ge", 0.498, 0.5026, 0.0808], ["Ge", 0.749, 0.7552, 0.0826], ["Ge", 0.1381, 0.3677, 0.0403], ["Sn", 0.3847, 0.1245, 0.0343], ["Ge", 0.1251, 0.8637, 0.0412], ["Sn", 0.3622, 0.6208, 0.0361], ["Ge", 0.6265, 0.3908, 0.041], ["Sn", 0.8679, 0.1218, 0.0318], ["Ge", 0.6326, 0.8731, 0.0408], ["Sn", 0.8817, 0.6374, 0.04], ["Ge", 0.0516, 0.2187, 0.9992], ["Ge", 0.2347, 0.9898, 0.9996], ["Ge", 0.0386, 0.7224, 0.9953], ["Ge", 0.2325, 0.491, 0.9923], ["Ge", 0.4854, 0.2991, 0.0002], ["Ge", 0.7344, 0.9803, 0.99], ["Ge", 0.5145, 0.7482, 0.0014], ["Ge", 0.7164, 0.5484, 0.0013], ["O", 0.7954, 0.3557, 0.6953], ["O", 0.9437, 0.7443, 0.7433], ["O", 0.0075, 0.4648, 0.4428], ["O", 0.0071, 0.7747, 0.9517], ["O", 0.2709, 0.9855, 0.539], ["O", 0.5573, 0.2821, 0.9566], ["O", 0.2363, 0.4029, 0.7611], ["O", 0.2607, 0.2234, 0.9267], ["O", 0.1184, 0.0118, 0.8645], ["O", 0.9915, 0.4694, 0.5619], ["O", 0.5499, 0.1199, 0.9047], ["Ba", 0.8658, 0.5733, 0.6214], ["Si", 0.0328, 0.1444, 0.7002], ["O", 0.1203, 0.5118, 0.6446], ["O", 0.962, 0.7432, 0.5777], ["Si", 0.5923, 0.5128, 0.5672], ["O", 0.0991, 0.2385, 0.6741], ["Ba", 0.158, 0.8099, 0.7609], ["O", 0.3738, 0.75, 0.7614], ["Si", 0.3502, 0.4708, 0.5383], ["O", 0.3242, 0.6981, 0.933], ["O", 0.2372, 0.2427, 0.8122], ["O", 0.9385, 0.2681, 0.4709], ["Si", 0.4565, 0.4168, 0.8279], ["Si", 0.0805, 0.8892, 0.8457], ["Ba", 0.0164, 0.1486, 0.8111], ["O", 0.3912, 0.4141, 0.9891], ["Ba", 0.651, 0.8477, 0.5675], ["Si", 0.5275, 0.1719, 0.6709], ["Si", 0.6192, 0.1634, 0.9401], ["O", 0.5346, 0.5387, 0.8281], ["O", 0.7998, 0.4563, 0.4722], ["Ba", 0.3447, 0.1468, 0.4933], ["Ba", 0.6551, 0.2527, 0.5825], ["O", 0.2551, 0.9115, 0.9578], ["O", 0.4894, 0.3503, 0.7903], ["O", 0.4397, 0.8049, 0.5808], ["O", 0.9171, 0.7487, 0.669], ["O", 0.2147, 0.7271, 0.6438], ["O", 0.072, 0.996, 0.4361], ["Si", 0.1896, 0.6119, 0.6677], ["Ba", 0.0617, 0.4081, 0.7196], ["O", 0.1121, 0.3505, 0.8881], ["O", 0.6948, 0.549, 0.6644], ["O", 0.4699, 0.0546, 0.6855], ["O", 0.7079, 0.1174, 0.8047], ["O", 0.6667, 0.4944, 0.7355], ["Si", 0.6291, 0.5893, 0.8599], ["O", 0.0946, 0.4223, 0.8195], ["Si", 0.8006, 0.2429, 0.668], ["O", 0.5099, 0.1052, 0.4299], ["Ba", 0.846, 0.5887, 0.5238], ["O", 0.5779, 0.1687, 0.4965], ["O", 0.7015, 0.772, 0.4416], ["Si", 0.1683, 0.3214, 0.9284], ["Ba", 0.3416, 0.1899, 0.7491], ["Ba", 0.1473, 0.6158, 0.5791], ["Si", 0.0196, 0.4063, 0.8579], ["O", 0.0783, 0.0136, 0.6975], ["Si", 0.8906, 0.38, 0.4505], ["Ba", 0.1375, 0.6565, 0.902], ["O", 0.2646, 0.5665, 0.5202], ["O", 0.676, 0.1707, 0.6717], ["Ba", 0.3872, 0.9711, 0.6195], ["O", 0.3862, 0.8949, 0.8994], ["Ba", 0.1211, 0.3681, 0.5011], ["Ba", 0.0052, 0.9843, 0.9274], ["O", 0.3097, 0.5583, 0.6835], ["O", 0.4959, 0.8781, 0.4351], ["Si", 0.2227, 0.3795, 0.8047], ["Ba", 0.655, 0.2675, 0.7526], ["Ba", 0.5793, 0.4066, 0.4779], ["O", 0.8922, 0.1475, 0.6842], ["O", 0.1766, 0.068, 0.6009], ["O", 0.0482, 0.946, 0.555], ["O", 0.8298, 0.2811, 0.627], ["O", 0.9188, 0.3121, 0.8512], ["Ba", 0.3404, 0.1208, 0.8741], ["Ba", 0.9404, 0.0502, 0.4871], ["Si", 0.3576, 0.8313, 0.9375], ["Ba", 0.3644, 0.7778, 0.5192], ["O", 0.0304, 0.1957, 0.7414], ["O", 0.6771, 0.4319, 0.5432], ["Ba", 0.6776, 0.2555, 0.8588], ["Si", 0.927, 0.8743, 0.5655], ["O", 0.5742, 0.8273, 0.5008], ["Ba", 0.8318, 0.8008, 0.8008], ["Ba", 0.0561, 0.2882, 0.6037], ["O", 0.1154, 0.5963, 0.9817], ["Ba", 0.5033, 0.6665, 0.6359], ["O", 0.2227, 0.2525, 0.4444], ["O", 0.8824, 0.5547, 0.7054], ["O", 0.6651, 0.6289, 0.5775], ["O", 0.8833, 0.8768, 0.41], ["Ba", 0.8624, 0.3677, 0.9248], ["Si", 0.6197, 0.1194, 0.4584], ["Ba", 0.3605, 0.3746, 0.6393], ["O", 0.1356, 0.6296, 0.4127], ["Si", 0.6139, 0.8633, 0.4612], ["O", 0.7273, 0.6725, 0.8435], ["Si", 0.157, 0.0419, 0.5578], ["O", 0.2924, 0.433, 0.577], ["Si", 0.6145, 0.0148, 0.7953], ["O", 0.5756, 0.5362, 0.4232], ["O", 0.5461, 0.4427, 0.6024], ["Ba", 0.4283, 0.5408, 0.7467], ["O", 0.5918, 0.8512, 0.6484], ["O", 0.4858, 0.2793, 0.6962], ["O", 0.6816, 0.9917, 0.4601], ["O", 0.3212, 0.4646, 0.8238], ["O", 0.8508, 0.3628, 0.407], ["O", 0.6812, 0.482, 0.8829], ["O", 0.512, 0.0721, 0.7693], ["O", 0.3693, 0.3589, 0.5126], ["O", 0.2177, 0.4465, 0.944], ["Si", 0.7478, 0.496, 0.7007], ["Ba", 0.8298, 0.6821, 0.9112], ["Si", 0.9538, 0.6805, 0.7053], ["O", 0.0963, 0.6456, 0.7023], ["O", 0.4698, 0.344, 0.8643], ["O", 0.9831, 0.8274, 0.8722], ["O", 0.9744, 0.5237, 0.8761], ["O", 0.0526, 0.2844, 0.9539], ["O", 0.5489, 0.6712, 0.8858], ["O", 0.7834, 0.9091, 0.9509], ["O", 0.396, 0.3778, 0.4107], ["O", 0.7024, 0.2141, 0.4379], ["Ba", 0.5103, 0.8807, 0.7264], ["O", 0.1855, 0.7983, 0.837], ["Ba", 0.0711, 0.8996, 0.6399], ["O", 0.1169, 0.1583, 0.5357], ["O", 0.6762, 0.9173, 0.7686], ["Ba", 0.409, 0.7708, 0.8345], ["O", 0.606, 0.6406, 0.9802], ["O", 0.4769, 0.5424, 0.5416], ["Ba", 0.7727, 0.929, 0.6673], ["O", 0.6166, 0.0684, 0.9735], ["O", 0.7917, 0.5226, 0.9614], ["O", 0.848, 0.8739, 0.5294], ["O", 0.0235, 0.9222, 0.8057], ["Ba", 0.4678, 0.4954, 0.925], ["O", 0.8632, 0.9356, 0.6006], ["O", 0.5588, 0.952, 0.831], ["O", 0.4761, 0.8383, 0.9635], ["O", 0.4946, 0.1862, 0.6277], ["O", 0.7494, 0.1887, 0.9267], ["Ba", 0.6069, 0.9035, 0.9002], ["O", 0.1191, 0.0846, 0.9845]]}, "structure_after_r2scan": {"lattice_angstrom": [[11.592, 0.0, 0.0], [0.0, 11.592, 0.0], [0.0, 0.0, 36.695]], "sites_fractional": [["Ge", 0.0112, 0.9591, 0.3963], ["Ge", 0.2661, 0.2884, 0.403], ["Ge", 0.0333, 0.5254, 0.4004], ["Ge", 0.2285, 0.752, 0.4122], ["Ge", 0.491, 0.983, 0.3998], ["Ge", 0.7495, 0.2572, 0.3949], ["Ge", 0.4824, 0.4872, 0.3936], ["Ge", 0.768, 0.7914, 0.3995], ["Ge", 0.1343, 0.3873, 0.3586], ["Sn", 0.3493, 0.1165, 0.3618], ["Ge", 0.135, 0.8479, 0.3526], ["Sn", 0.3616, 0.649, 0.3578], ["Ge", 0.6139, 0.3673, 0.3535], ["Sn", 0.8892, 0.1179, 0.3581], ["Ge", 0.6328, 0.89, 0.3567], ["Sn", 0.8642, 0.62, 0.3633], ["Ge", 0.0102, 0.26, 0.3182], ["Ge", 0.2386, 0.9895, 0.3153], ["Ge", 0.9932, 0.742, 0.3167], ["Ge", 0.2514, 0.5036, 0.3162], ["Ge", 0.4918, 0.239, 0.3175], ["Ge", 0.7526, 0.0028, 0.3154], ["Ge", 0.5089, 0.7596, 0.3174], ["Ge", 0.7431, 0.4927, 0.3173], ["Ge", 0.125, 0.125, 0.2777], ["Ge", 0.375, 0.375, 0.2777], ["Ge", 0.125, 0.625, 0.2777], ["Ge", 0.375, 0.875, 0.2777], ["Ge", 0.625, 0.125, 0.2777], ["Ge", 0.875, 0.375, 0.2777], ["Ge", 0.625, 0.625, 0.2777], ["Ge", 0.875, 0.875, 0.2777], ["Ge", 0.0041, 0.9959, 0.2395], ["Ge", 0.2459, 0.2541, 0.2395], ["Ge", 0.0041, 0.4959, 0.2395], ["Ge", 0.2459, 0.7541, 0.2395], ["Ge", 0.5041, 0.9959, 0.2395], ["Ge", 0.7459, 0.2541, 0.2395], ["Ge", 0.5041, 0.4959, 0.2395], ["Ge", 0.7459, 0.7541, 0.2395], ["Ge", 0.125, 0.375, 0.1987], ["Sn", 0.375, 0.125, 0.1987], ["Ge", 0.125, 0.875, 0.1987], ["Sn", 0.375, 0.625, 0.1987], ["Ge", 0.625, 0.375, 0.1987], ["Sn", 0.875, 0.125, 0.1987], ["Ge", 0.625, 0.875, 0.1987], ["Sn", 0.875, 0.625, 0.1987], ["Ge", 0.0041, 0.2541, 0.158], ["Ge", 0.2459, 0.9959, 0.158], ["Ge", 0.0041, 0.7541, 0.158], ["Ge", 0.2459, 0.4959, 0.158], ["Ge", 0.5041, 0.2541, 0.158], ["Ge", 0.7459, 0.9959, 0.158], ["Ge", 0.5041, 0.7541, 0.158], ["Ge", 0.7459, 0.4959, 0.158], ["Ge", 0.125, 0.125, 0.1198], ["Ge", 0.375, 0.375, 0.1198], ["Ge", 0.125, 0.625, 0.1198], ["Ge", 0.375, 0.875, 0.1198], ["Ge", 0.625, 0.125, 0.1198], ["Ge", 0.875, 0.375, 0.1198], ["Ge", 0.625, 0.625, 0.1198], ["Ge", 0.875, 0.875, 0.1198], ["Ge", 0.9968, 0.9987, 0.0792], ["Ge", 0.2577, 0.2435, 0.0808], ["Ge", 0.0043, 0.4904, 0.0803], ["Ge", 0.2466, 0.7529, 0.0826], ["Ge", 0.5031, 0.9988, 0.08], ["Ge", 0.7478, 0.2543, 0.0792], ["Ge", 0.4979, 0.5025, 0.0819], ["Ge", 0.7495, 0.7544, 0.0834], ["Ge", 0.1364, 0.3651, 0.0422], ["Sn", 0.3844, 0.1232, 0.0325], ["Ge", 0.1238, 0.868, 0.0433], ["Sn", 0.3616, 0.6221, 0.0384], ["Ge", 0.6248, 0.3881, 0.0431], ["Sn", 0.8633, 0.1188, 0.0325], ["Ge", 0.6275, 0.8715, 0.0437], ["Sn", 0.8789, 0.6327, 0.0414], ["Ge", 0.0481, 0.2154, 0.0019], ["Ge", 0.2308, 0.9879, 0.0002], ["Ge", 0.0341, 0.7286, 0.0], ["Ge", 0.2309, 0.4926, 0.997], ["Ge", 0.4857, 0.3017, 0.0016], ["Ge", 0.7212, 0.9787, 0.9937], ["Ge", 0.5126, 0.7469, 0.0042], ["Ge", 0.7137, 0.5427, 0.004], ["O", 0.7788, 0.3691, 0.6963], ["O", 0.9255, 0.7582, 0.7416], ["O", 0.0019, 0.4717, 0.4451], ["O", 0.998, 0.7776, 0.9567], ["O", 0.2818, 0.9964, 0.5401], ["O", 0.5674, 0.2842, 0.9594], ["O", 0.2185, 0.4158, 0.766], ["O", 0.2593, 0.2273, 0.9378], ["O", 0.0981, 0.0105, 0.8697], ["O", 0.9829, 0.4645, 0.5648], ["O", 0.5282, 0.1202, 0.9089], ["Ba", 0.8518, 0.581, 0.6223], ["Si", 0.0096, 0.1456, 0.7028], ["O", 0.1251, 0.5156, 0.6494], ["O", 0.9399, 0.7386, 0.5735], ["Si", 0.5862, 0.5229, 0.5703], ["O", 0.0699, 0.2313, 0.6729], ["Ba", 0.1426, 0.7846, 0.7699], ["O", 0.3623, 0.7507, 0.7718], ["Si", 0.3449, 0.4781, 0.5408], ["O", 0.3301, 0.6983, 0.9296], ["O", 0.2205, 0.2496, 0.8163], ["O", 0.9329, 0.2802, 0.4753], ["Si", 0.439, 0.4178, 0.8327], ["Si", 0.063, 0.8862, 0.8514], ["Ba", 0.9926, 0.1432, 0.8114], ["O", 0.3924, 0.4163, 0.9907], ["Ba", 0.6678, 0.8597, 0.5672], ["Si", 0.5069, 0.1895, 0.6785], ["Si", 0.6084, 0.1573, 0.9425], ["O", 0.5141, 0.5409, 0.8364], ["O", 0.7881, 0.4612, 0.4711], ["Ba", 0.3408, 0.1478, 0.4918], ["Ba", 0.6337, 0.2587, 0.5857], ["O", 0.2543, 0.9028, 0.9599], ["O", 0.4769, 0.3575, 0.7948], ["O", 0.4607, 0.8328, 0.5871], ["O", 0.9156, 0.7472, 0.6678], ["O", 0.2085, 0.734, 0.6452], ["O", 0.0804, 0.0037, 0.4346], ["Si", 0.1878, 0.6225, 0.6708], ["Ba", 0.0602, 0.4088, 0.7172], ["O", 0.1218, 0.3427, 0.8922], ["O", 0.6879, 0.5689, 0.6685], ["O", 0.4371, 0.0796, 0.6942], ["O", 0.734, 0.1345, 0.8016], ["O", 0.666, 0.5103, 0.7398], ["Si", 0.6327, 0.5782, 0.8612], ["O", 0.0814, 0.4307, 0.8266], ["Si", 0.7772, 0.2472, 0.6731], ["O", 0.5111, 0.1086, 0.4293], ["Ba", 0.8403, 0.5838, 0.5247], ["O", 0.5707, 0.1704, 0.4966], ["O", 0.7026, 0.775, 0.443], ["Si", 0.1647, 0.3236, 0.9343], ["Ba", 0.3395, 0.2003, 0.7565], ["Ba", 0.1335, 0.614, 0.5815], ["Si", 0.0172, 0.3982, 0.8656], ["O", 0.0326, 0.0097, 0.6991], ["Si", 0.8856, 0.3865, 0.452], ["Ba", 0.1271, 0.6584, 0.9087], ["O", 0.2584, 0.5732, 0.5228], ["O", 0.6526, 0.1808, 0.6822], ["Ba", 0.3813, 0.9886, 0.6253], ["O", 0.391, 0.9009, 0.9013], ["Ba", 0.12, 0.3717, 0.5023], ["Ba", 0.977, 0.9861, 0.9308], ["O", 0.3091, 0.577, 0.6883], ["O", 0.4947, 0.8803, 0.4368], ["Si", 0.2052, 0.3865, 0.8091], ["Ba", 0.6502, 0.2876, 0.755], ["Ba", 0.573, 0.4079, 0.481], ["O", 0.8646, 0.1591, 0.6942], ["O", 0.1754, 0.0719, 0.6011], ["O", 0.0752, 0.9178, 0.5585], ["O", 0.8036, 0.2678, 0.6309], ["O", 0.9202, 0.2999, 0.8598], ["Ba", 0.3141, 0.1306, 0.8807], ["Ba", 0.9382, 0.0594, 0.4843], ["Si", 0.3602, 0.8312, 0.9381], ["Ba", 0.3723, 0.7843, 0.527], ["O", 0.033, 0.1989, 0.7431], ["O", 0.6693, 0.4389, 0.5465], ["Ba", 0.6563, 0.2433, 0.8596], ["Si", 0.9366, 0.8775, 0.5643], ["O", 0.5776, 0.8284, 0.5025], ["Ba", 0.8101, 0.7984, 0.8015], ["Ba", 0.0305, 0.2687, 0.603], ["O", 0.1222, 0.6085, 0.9883], ["Ba", 0.5069, 0.6876, 0.6413], ["O", 0.2148, 0.2589, 0.4459], ["O", 0.8801, 0.5589, 0.7075], ["O", 0.66, 0.6387, 0.5799], ["O", 0.8881, 0.8788, 0.4125], ["Ba", 0.8425, 0.3513, 0.9283], ["Si", 0.6174, 0.121, 0.4589], ["Ba", 0.3529, 0.3943, 0.6424], ["O", 0.1314, 0.6331, 0.415], ["Si", 0.6131, 0.8647, 0.4624], ["O", 0.7349, 0.6353, 0.8386], ["Si", 0.1602, 0.0367, 0.5582], ["O", 0.2888, 0.4433, 0.5797], ["Si", 0.6424, 0.0278, 0.7937], ["O", 0.5553, 0.5464, 0.4287], ["O", 0.5414, 0.455, 0.6061], ["Ba", 0.4216, 0.5472, 0.7502], ["O", 0.5816, 0.8605, 0.6702], ["O", 0.4695, 0.3017, 0.7026], ["O", 0.679, 0.9939, 0.4614], ["O", 0.3057, 0.4685, 0.8291], ["O", 0.8537, 0.3599, 0.4085], ["O", 0.6707, 0.4655, 0.8849], ["O", 0.5202, 0.0853, 0.7791], ["O", 0.3648, 0.3641, 0.5158], ["O", 0.2079, 0.4513, 0.9492], ["Si", 0.7419, 0.5097, 0.7037], ["Ba", 0.8203, 0.6739, 0.913], ["Si", 0.949, 0.6859, 0.7055], ["O", 0.0919, 0.6535, 0.7055], ["O", 0.4518, 0.3393, 0.8681], ["O", 0.965, 0.8251, 0.878], ["O", 0.9698, 0.5087, 0.8879], ["O", 0.0445, 0.2871, 0.9578], ["O", 0.5813, 0.6767, 0.8892], ["O", 0.7696, 0.9025, 0.9559], ["O", 0.3915, 0.3755, 0.4123], ["O", 0.7057, 0.2139, 0.44], ["Ba", 0.4876, 0.8982, 0.7322], ["O", 0.1712, 0.796, 0.8452], ["Ba", 0.0633, 0.9076, 0.6404], ["O", 0.1014, 0.1429, 0.5353], ["O", 0.6899, 0.9435, 0.7603], ["Ba", 0.3955, 0.7577, 0.8417], ["O", 0.6016, 0.6351, 0.9848], ["O", 0.4707, 0.5521, 0.5446], ["Ba", 0.7794, 0.9288, 0.69], ["O", 0.6033, 0.0675, 0.9775], ["O", 0.7828, 0.5159, 0.9633], ["O", 0.8617, 0.9028, 0.5282], ["O", 0.0081, 0.9131, 0.8109], ["Ba", 0.47, 0.4989, 0.9267], ["O", 0.8818, 0.9438, 0.5996], ["O", 0.6262, 0.9488, 0.8304], ["O", 0.4754, 0.8339, 0.9656], ["O", 0.4815, 0.2, 0.6347], ["O", 0.7385, 0.1614, 0.9263], ["Ba", 0.6119, 0.9108, 0.9007], ["O", 0.1112, 0.08, 0.9866]]}, "definitions": "The barrier for holes is the channel's valence edge less the insulator's, and that for electrons is the insulator's conduction edge less the channel's. By our own rule, the glass's valence edge passes over one filled level for every 20 anions, which in oxides usually puts it 0.2 to 0.7 eV under the highest, and with nitrogen can put it further. Its conduction edge passes over up to as many empty levels that are spread over fewer than ten atoms.", "notes_on_the_results": {"caveats": ["The channel has next to no gap in this calculation, and any that the real one has would lower the barrier for electrons."]}, "run_times": ["r²SCAN and HSE06 on the channel's crystal in our DFT code (8 atoms): 55 s on 16 vCPUs (Intel Xeon).", "melt, quench and vibrations of the glass with PET-MAD, 6 runs (101 atoms): 2,441 to 2,555 s each on 4 vCPUs (AMD EPYC).", "r²SCAN relaxation of the glass in our DFT code, 6 runs (101 atoms): 226 to 687 s each on 16 vCPUs (AMD EPYC, Intel Xeon).", "levels of the glass in our DFT code, once with HSE06 and twice with dielectric-dependent PBE0, 6 runs (101 atoms): 217 to 261 s each on 16 vCPUs (AMD EPYC).", "melt and quench of the insulator on the channel with PET-MAD, 10 runs (236 atoms): 516 to 1,487 s each on 16 vCPUs (AMD EPYC, Intel Xeon).", "r²SCAN relaxation of the stack in our DFT code, 10 runs (236 atoms): 444 to 977 s each on 16 vCPUs (AMD EPYC, Intel Xeon)."]}